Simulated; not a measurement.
{"material": "amorphous Si₇₅H₂₀C₅ at 2.280 g/cm³", "nominal_atomic_percent": {"C": 5.0, "H": 20.0, "Si": 75.0}, "how_its_cells_were_made": "Learned potentials (NEPs) cooled 6 melts of about 120 atoms (starting temperature 2000 to 2400 K) at 4.4 to 300 K/ps, at the stated density. Of several coolings of each, the amorphous one of lowest energy was annealed by the learned potential PET-MAD. The amorphous ones were 6 from NEP89. VASP, in r²SCAN+rVV10 without spin, then relaxed each glass's atoms at 0 K. Springs hindered gas molecules from forming while it was hot. The density is an input. So fast a quench leaves far more dangling bonds than a real film has, and the composition may really crystallise or unmix.", "caution": "Some of these results are doubtful; see the notes after them.", "remarks": ["Some of these results are doubtful; see the notes after them."], "cell": "Number 2 of 6. One cell's values scatter about the glass's.", "atoms_in_the_cell": {"C": 6, "H": 24, "Si": 90}, "structure": {"method": "A learned potential's quench, last relaxed in r²SCAN+rVV10 by our DFT code.", "cubic_cell_side_angstrom": 12.409, "positions_angstrom": {"C": [[7.83, 5.15, 6.21], [5.47, 6.04, 9.63], [8.8, 4.1, 3.4], [3.38, 6.67, 7.47], [12.3, 4.54, 4.39], [5.37, 4.03, 3.76]], "H": [[8.63, 5.9, 6.18], [12.34, 5.61, 4.61], [5.62, 3.98, 4.81], [9.93, 1.2, 2.59], [9.53, 4.87, 3.18], [10.2, 6.23, 4.5], [2.57, 3.58, 4.08], [5.64, 3.1, 3.26], [11.28, 4.27, 4.15], [0.53, 4.32, 3.54], [4.27, 6.54, 6.83], [7.85, 4.36, 2.93], [6.55, 3.39, 0.92], [11.08, 3.07, 2.58], [7.72, 4.86, 7.26], [3.41, 7.71, 7.82], [0.23, 3.97, 5.25], [6.9, 5.6, 5.88], [3.28, 5.82, 3.8], [5.25, 6.05, 4.98], [9.12, 3.17, 2.94], [5.36, 4.5, 6.71], [5.97, 4.82, 3.3], [2.06, 4.96, 5.88]], "Si": [[6.96, 10.93, 3.47], [2.63, 12.11, 9.1], [5.29, 1.31, 6.05], [6.85, 2.83, 9.01], [1.11, 11.5, 10.79], [1.31, 0.58, 2.03], [3.81, 4.62, 1.12], [4.91, 1.31, 11.68], [5.92, 12.26, 7.79], [9.68, 11.67, 0.15], [8.96, 10.6, 4.66], [1.85, 9.35, 9.77], [8.35, 10.56, 9.08], [1.19, 0.5, 7.45], [4.88, 10.7, 4.62], [1.89, 7.88, 4.51], [9.59, 7.52, 4.09], [12.34, 3.0, 9.36], [8.3, 4.7, 11.71], [0.65, 9.52, 12.11], [8.17, 8.1, 11.86], [4.1, 8.48, 1.54], [1.89, 4.67, 12.3], [5.41, 3.45, 12.35], [9.42, 2.76, 12.28], [6.2, 9.48, 9.5], [4.01, 8.64, 3.84], [5.12, 6.56, 0.71], [3.59, 4.41, 3.39], [11.45, 0.13, 11.31], [11.26, 3.41, 1.16], [1.22, 2.83, 7.38], [11.4, 12.14, 7.61], [0.0, 0.22, 3.98], [11.8, 10.22, 6.31], [1.93, 11.23, 0.62], [0.13, 1.64, 0.37], [3.23, 3.3, 8.56], [8.88, 8.7, 6.01], [6.93, 0.68, 2.56], [6.62, 8.26, 6.59], [10.84, 8.39, 7.28], [4.94, 0.23, 1.29], [6.34, 0.74, 10.0], [4.13, 9.52, 10.65], [7.55, 7.32, 2.96], [8.96, 2.01, 8.41], [8.28, 12.34, 7.62], [8.7, 7.31, 9.73], [11.13, 4.62, 8.27], [5.2, 3.17, 7.37], [11.11, 8.72, 2.71], [7.34, 9.38, 1.82], [3.74, 5.57, 8.97], [6.32, 4.55, 10.48], [7.48, 6.33, 0.83], [10.17, 3.09, 6.68], [2.93, 10.11, 7.76], [11.52, 6.53, 11.39], [2.4, 6.38, 10.9], [3.18, 1.69, 10.24], [1.34, 2.73, 11.19], [7.91, 11.68, 11.05], [10.42, 1.9, 10.23], [3.42, 1.48, 2.49], [12.29, 6.55, 7.6], [6.67, 9.88, 11.93], [12.38, 5.49, 0.95], [0.61, 7.37, 2.38], [3.8, 0.37, 4.51], [9.9, 5.43, 10.15], [11.07, 1.16, 5.75], [1.58, 9.82, 5.83], [9.62, 9.49, 1.03], [10.89, 8.73, 11.53], [7.21, 1.69, 4.75], [1.8, 12.07, 5.36], [0.64, 7.28, 9.71], [11.21, 10.6, 4.05], [5.8, 7.36, 4.57], [4.62, 7.17, 10.95], [8.92, 0.31, 5.47], [1.9, 6.36, 6.34], [10.1, 9.12, 9.34], [4.23, 10.51, 0.43], [5.22, 10.18, 6.96], [2.04, 7.88, 0.54], [8.97, 1.01, 1.45], [6.6, 7.29, 8.75], [8.44, 3.7, 5.2]]}}, "density": {"method": "It's an input.", "g_per_cm3": 2.28}, "pressure": {"method": "The static pressure at that density, in r²SCAN+rVV10 by our DFT code.", "known_error": "It was within 1.5 GPa of VASP's in 19 films. It depends on the quench, and isn't a prediction of a deposited film's stress.", "gpa": 2.8}, "thermal_conductivity": {"method": "Calculated by the harmonic theory of Allen and Feldman, in r²SCAN+rVV10 without spin, by our plane-wave PAW DFT code. That relaxed the cell's atoms again at its volume, to 0.003 eV/Å, and found its force constants by perturbation theory, at 500 eV and the k-point (¼, ¼, ¼). They were interpolated to 4×4×4 wavevectors. The long-ranged forces of the Born charges are left out in this cell, where the filled and empty levels at that k-point, which may be a defect's, lie within 0.5 eV, and the levels there are smeared by 0.05 eV. A mode's diffusivity sums its couplings to the others by the heat flux, and we gave that sum's delta function a Gaussian's standard deviation of 1.1 meV, which is four spacings of the lower half of the modes. The modes have Bose–Einstein statistics, and the structure is frozen at every temperature. Anharmonicity, the long free paths of sound waves, any electrons' heat and a film's interfaces are left out.", "known_error": "It failed its check, and can read far too low. For 17 films of silicon nitride, silicon and carbon at room temperature, it gave a median 0.7 of the measured value, and 0.4 to 1.0 for eight in ten. It told them apart no better than one constant does. Hydrogenated silicon came out at a third of the measured value, and a bulk diamond-like carbon at under a tenth. Three carbon films read 0.8 to 1.5 at room temperature, and 0.4 to 0.9 at 100 K.", "cautions": ["Some of these results are doubtful; see the notes after them."], "at_300_k_w_per_m_k": 0.625, "along_x_y_and_z_at_300_k_w_per_m_k": [0.669, 0.592, 0.614], "by_temperature_w_per_m_k": {"100 K": 0.386, "150 K": 0.499, "200 K": 0.563, "250 K": 0.601, "300 K": 0.625, "400 K": 0.651, "500 K": 0.665, "600 K": 0.672}, "notes_on_the_results": {"cautions": ["In this cell, halving or doubling the Gaussian changes the value at 100 K by 14%."]}}, "notes_on_the_results": {"caution": ["Some or all of this glass's cells have partly unmixed, into domains about as wide as a cell. So the values can depend on the cell's size, and needn't be a uniform glass's."], "remarks": ["The cells together hold free molecules, which a real film might lose: 5 CH4."]}, "run_times": ["r²SCAN+rVV10 relaxation, perturbation theory and Allen–Feldman sums in our DFT code (120 atoms): 1,650 s on 16 vCPUs (AMD EPYC)."]}